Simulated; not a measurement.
{"formula": "KSr2Cr2F11", "space_group": "I4/mmm", "property": "relaxed structure and formation energy", "method": {"name": "r²SCAN+U (U = 1 eV on Cr)", "program": "dft", "known_error": "On oxides and halides with a U in our tests, it missed measured formation enthalpies by 0.03 eV per atom and volumes by 1% on average. Its competing phases and elements may have used any of our builds. Put on one zero, their energies agreed within 0.13 meV per atom in nine of ten, but about one magnetic run in fifty ended in another state."}, "notes": ["A learned potential took the relaxation's first steps, and DFT finished it. No distortion of lower symmetry was looked for, except any that an order of spins or orbitals brings, so the crystal may be unstable against one.", "The hull is built from a list of measured and predicted phases of these elements, in the same method. Most of those were relaxed by a learned potential and then loosely by DFT, which in a few left the potential's cell as it was.", "The energies of the metals with a U, and of O₂, F₂ and Cl₂, each have a shift that is fitted to measured formation enthalpies.", "In our tests on fluorides of Cr and Co, the method favoured the metal's higher valence by about 0.2 eV per metal atom, which bears on the energy above the hull.", "A label such as F1 counts that element's sites, in the structure's order.", "The formation energy is relative to bcc K, fcc Sr (ferromagnetic in r²SCAN, unlike the real metal; the moments lower that metal by about 8 meV per Sr atom), Cr's fitted energy and F₂'s fitted energy.", "Our list of phases has no other structure of this formula, so none was compared.", "In our tests on five chlorides and bromides, the gap in r²SCAN with a U was up to 1.5 eV too narrow. We have tested no fluoride, whose gap may be several eV too narrow.", "r²SCAN+U can choose the wrong magnetic order, or give one to a crystal that really has none."], "structure": {"cell": {"a": 5.675, "c": 14.97}, "sites": [["K", "2a", 0, 0, 0], ["Sr", "4d", 0, 0.5, 0.25], ["Cr", "4e", 0, 0, 0.3737], ["F", "2b", 0, 0, 0.5], ["F", "4e", 0, 0, 0.2482], ["F", "16m", 0.2365, 0.2365, 0.364]], "relaxed_in": "r²SCAN+U (U = 1 eV on Cr)", "before_relaxation": {"source": "a calculated one, made by putting other elements into a structure from the Materials Project or the Crystallography Open Database and relaxing it with the learned potential PET-OMat", "space_group": "I4/mmm", "cell": {"a": 5.857, "c": 15.084}, "sites": [["K", "2a", 0, 0, 0], ["Sr", "4d", 0, 0.5, 0.25], ["Cr", "4e", 0, 0, 0.3719], ["F", "2b", 0, 0, 0.5], ["F", "4e", 0, 0, 0.2454], ["F", "16m", 0.2336, 0.2336, 0.3623]]}}, "values": {"formation_energy_eV_per_atom": -3.517, "energy_above_hull_meV_per_atom": 24, "band_gap_eV": 4.17, "gap_is_direct": false, "least_direct_gap_eV": 4.25, "density_g_per_cm3": 3.63, "volume_Å3_per_atom": 15.07, "magnetic_order": "antiferromagnetic", "kind_of_order_is_decided_in_this_method": true, "net_moment_μB_per_formula_unit": 0.0, "dimensions_of_bonding": 3, "is_polar": false, "nearest_neighbours_Å": {"Cr–F": 1.88, "Sr–F": 2.64, "K–F": 2.94}, "neighbours": {"K": "8 F at 2.94 Å [distorted KF₈ cube]", "Sr": "12 F (8 at 2.64 and 4 at 2.84 Å) [SrF₁₂ cuboctahedron]", "Cr": "6 F (1 at 1.88, 1 at 1.89 and 4 at 1.90 Å) [CrF₆ octahedron, angles 86 to 94°]", "F1": "2 Cr at 1.89 Å (180° apart)", "F2": "1 Cr at 1.88 Å and 4 Sr at 2.84 Å", "F3": "1 Cr at 1.90 Å, 2 Sr at 2.64 Å and 1 K at 2.94 Å"}, "shortest_distances_of_other_pairs_Å": {"Sr–Cr": 3.39, "Cr–Cr": 3.78}, "lowest_mixture_of_other_formulas": [{"formula": "KSrCr2F9", "space_group": "Pnma", "share_of_atoms": 0.812, "formation_energy_eV_per_atom": -3.376, "structure_is_by_analogy": true}, {"formula": "SrF2", "space_group": "Fm-3m", "share_of_atoms": 0.188, "formation_energy_eV_per_atom": -4.254, "structure_is_from": "the Materials Project"}], "energy_above_that_mixture_meV_per_atom": 24}, "notes_on_the_results": {"notes": ["Through its 12 F, Sr shares faces with 4 Sr and 4 Cr, and corners with 4 Sr. Through its 6 F, Cr shares faces with 4 Sr, and a corner with 1 Cr (Cr–F–Cr 180°). That count leaves out K.", "Occupations of the d shells' natural orbitals, out of 1 for each spin, with U = 1 eV on Cr: Cr, majority 0.98, 0.97 × 2, 0.25, 0.24 and minority 0.20 × 2, 0.09 × 3.", "The band gap is indirect, from the zone-boundary point k = (0.5, 0.5, 0) to the zone-boundary point k = (0, 0, 1). The least direct gap lies at the zone-boundary point k = (0, 0, 1). Here k is in the reciprocal axes of the conventional cell."]}, "run_times": {"relaxation_and_ground_state": ["The learned potential PET-OMat, first guess at the structure, which DFT may not use (16 atoms): 9 s on 4 vCPUs (Intel Xeon).", "r²SCAN+U single point, 11 runs (spin-polarised): from 11 s (16 atoms, 36 k-points, light settings) to 65 s (16 atoms, 200 k-points) on 4 vCPUs (Intel Xeon), summing to 4.8 min.", "r²SCAN+U single point, 2 runs (32 atoms, 32 k-points, spin-polarised, light settings): 18 s each on 16 vCPUs (Intel Xeon).", "r²SCAN+U relaxation, 2 runs (16 atoms, spin-polarised): 18 s (32 k-points, 6 steps) and 31 s (36 k-points, 4 steps) on 4 vCPUs.", "r²SCAN+U single point (16 atoms, 36 k-points, light settings): 44 s on 4 vCPUs (Intel Xeon).", "r²SCAN+U single point with band energies, 2 runs (16 atoms, 200 k-points, spin-polarised): 64 s (bands at 39 k-points) and 97 s (bands at 16 k-points) on 4 vCPUs.", "Together these used 46 vCPU-minutes."]}}